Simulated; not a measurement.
{"formula": "MoN", "space_group": "P6_3mc", "property": "relaxed structure and ground state", "method": {"name": "MS2", "program": "VASP 6.6.1", "in_general": "The crystal is relaxed with density functional theory in VASP, a plane-wave PAW code, using MS2, a meta-GGA functional, with spin. DFT starts from a learned potential's guess (PET-MAD or PET-OMat) where that lies near the starting structure, and from the starting structure too where the guess goes far. A few collinear magnetic orders are tried wherever a moment survives, and the relaxation keeps the starting symmetry unless such an order lowers it. All this is at 0 K, for perfectly ordered crystals, without zero-point energy, spin–orbit coupling, a Hubbard U or long-range dispersion forces. VASP gives the energies, forces and stresses, and our own optimiser moves the atoms and the cell, with the stress corrected for the finite cutoff. In our tests, runs on one structure settled in states up to 0.17 eV per atom apart, and volumes were up to 8% too small."}, "structure": {"cell": {"a": 5.712, "c": 5.631}, "sites": [["Mo", "2a", 0, 0, 0], ["Mo", "6c", 0.488, 0.512, 0.0044], ["N", "2b", "1/3", "2/3", 0.7324], ["N", "6c", 0.1666, 0.8334, 0.26]], "relaxed_in": "MS2", "starting_structure": "a measured one from the Crystallography Open Database", "before_relaxation": {"space_group": "P6_3mc", "cell": {"a": 5.737, "c": 5.619}, "sites": [["Mo", "2a", 0, 0, 0], ["Mo", "6c", 0.4885, 0.5115, 0], ["N", "2b", "1/3", "2/3", 0.73], ["N", "6c", 0.1676, 0.8324, 0.2575]]}}, "values": {"volume_Å3_per_atom": 9.94, "density_g_per_cm3": 9.18, "formation_energy_eV_per_atom": -0.462, "band_gap_eV": 0.0, "magnetic_order": "none"}, "measured": ["Measured at an unlisted temperature: a = 5.737 Å and c = 5.619 Å (Bull et al., Journal of Solid State Chemistry 177, 1488, 2004; COD 1532798). The relaxed volume is 0.7% smaller. In the measured cell, the relaxed fractional coordinates put every atom within 0.02 Å of its measured place."], "notes_on_the_results": {"notes": ["Relaxed MoN: space group P6_3mc, 16 atoms in the primitive cell, 9.94 Å³ per atom, 9.18 g/cm³", "Neighbours: Mo1 has 6 N (3 at 2.13 and 3 at 2.20 Å) and 8 Mo (2 at 2.82 and 6 at 2.86 Å) [MoN₆ octahedron, angles 81 to 98°]. Mo2 has 6 N at 2.15 to 2.20 Å and 8 Mo at 2.65 to 3.06 Å [MoN₆ octahedron, angles 81 to 104°]. N1 has 6 Mo (3 at 2.16 and 3 at 2.19 Å). N2 has 6 Mo (1 at 2.13, 2 at 2.15 and 3 at 2.20 Å).", "Formation energy: −0.462 eV per atom, from bcc Mo (space group Im-3m) and N₂ molecules.", "Magnetism: no moments. No lower state came from starting with parallel spins.", "Band gap (MS2): none, so it is a metal. The density of states at the Fermi level, averaged over about 0.1 eV, is 0.35 per eV per atom."]}, "run_times": {"this_calculation": ["VASP, MS2 single point, 3 runs (16 atoms, light settings): from 2.7 min (6×6×6 k-mesh) to 9.0 min (6×6×6 k-mesh, spin-polarised) on 4 vCPUs, summing to 16 min.", "The learned potential PET-OMat, finite-difference Hessian to precondition DFT's relaxation, 2 runs (16 atoms): 8 to 11 s each on 4 vCPUs (AMD EPYC).", "VASP, MS2 relaxation, 2 runs (16 atoms): 5.4 min (7×7×7 k-mesh, 4 steps) and 7.0 min (162 k-points, 6 steps) on 16 vCPUs (Intel Xeon).", "VASP, MS2 single point with band energies (16 atoms, 7×7×7 k-mesh, bands at 84 k-points): 6.1 min on 16 vCPUs (AMD EPYC).", "Together these used 6.0 vCPU-hours."]}}